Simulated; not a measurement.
{"formula": "Li4ZnMnO6", "space_group": "C2", "property": "refractive index and optical absorption", "method": {"name": "r²SCAN+U by independent particles, moved to HSE06's gap, without excitons, local fields, phonons or spin–orbit coupling", "program": "dft", "known_error": "We have no test on magnets, and in our tests on 54 other crystals with direct gaps over 1.2 eV, it missed the refractive index measured below the gap by 3% on average."}, "notes": ["HSE06 can hold up moments and open a false gap in a compound that is really a metal, as many with one d electron or a mixed valence are.", "The onsets share the error of HSE06's gap. In our tests on 44 magnetic insulators of 3d metals, HSE06 missed the measured gap, mostly an edge of absorption, by 0.7 eV on average, and was usually too wide.", "The remaining notes are on the crystal's structure and ground state.", "In our tests on oxides, the gap in r²SCAN with a U missed measured ones by 0.5 eV on average, and was about as often too wide as too narrow.", "r²SCAN+U can choose the wrong magnetic order, or give one to a crystal that really has none."], "caution": "Some of these results are doubtful; see the notes after them.", "structure": {"cell": {"a": 5.002, "b": 8.63, "c": 5.036, "beta": 109.91}, "sites": [["Li", "2a", 0, 0, 0], ["Li", "2a", 0, 0.3241, 0], ["Li", "2a", 0, 0.671, 0], ["Li", "2b", 0, 0.1636, 0.5], ["Zn", "2b", 0, 0.8292, 0.5], ["Mn", "2b", 0, 0.497, 0.5], ["O", "4c", 0.222, 0.6562, 0.735], ["O", "4c", 0.234, 0.4887, 0.2733], ["O", "4c", 0.2448, 0.3447, 0.729]], "relaxed_in": "r²SCAN+U (U = 1.7 eV on Mn)", "starting_structure": "a calculated one from the Open Quantum Materials Database"}, "values": {"refractive_index_at_long_wavelengths": 3.39, "electronic_permittivity": 11.5, "refractive_index_at_589_nm": 2.26, "refractive_index_at_589_nm_by_polarisation": {"nearly perpendicular to the bc plane": 2.23, "along b": 2.12, "at 9° from c": 2.55}, "birefringence_at_long_wavelengths": 0.654, "birefringence_at_589_nm": 0.427, "abbe_number": null, "onset_of_direct_absorption_at_1_per_μm_eV": 1.32, "onset_above_band_gap_eV": 0.24, "onset_of_direct_absorption_at_10_per_μm_eV": 1.39, "direct_absorption_at_589_nm_per_μm": 65, "efficiency_of_an_ideal_solar_cell_0.5_μm_thick_by_direct_absorption_percent": 25.8}, "ground_state": {"method": "r²SCAN+U", "program": "dft", "energy_above_hull_meV_per_atom": 96, "magnetic_order": "antiferromagnetic"}, "notes_on_the_results": {"notes": ["Every transition is moved up by 0.75 eV, which makes the least direct gap 1.29 eV, as in HSE06. The band gap in HSE06 is 1.09 eV, and without phonons nothing is absorbed between the two.", "The transition across r²SCAN+U's least direct gap is weak: its Kane energy 2|p|²/m is 0.04 eV, as a mean over polarisations. No transition at that point up to 3.0 eV higher has a mean Kane energy of 1 eV.", "The polarisations' onsets lie close together: their spread, from where one reaches 1 per μm to where all do, is 0.07 eV.", "Up to 8 eV, the mean ε₂, smoothed by 0.1 eV, has peaks of 32 at 1.5 eV, 5.7 at 4.8 eV and 5.7 at 6.1 eV.", "Light of 589 nm lies above the direct gap, so the index there is the real part of a complex one, which we haven't tested and which can change fast with the wavelength. The mean index doesn't rise from 656 nm to 486, where it is 1.91 and 1.11, so it has no Abbe number.", "Sunlight (AM1.5G) offers 44.4 mA/cm² above the band gap of 1.09 eV, of which a film 500 nm thick on a mirror, with no reflection at its front, absorbs 35.5 by direct transitions. With only the radiative loss of a perfect absorber with that gap, a film's efficiency would be 25.8%. That is as uncertain as the absorption near the edge.", "The shift exceeds the gap that it corrects, so the strength of the absorption near the edge is uncertain. Where that absorption is strong, the index is uncertain too, even at long wavelengths. In a magnet one shift for all transitions is crude, and those within an ion's own shell, which colour many such crystals, are missing."]}, "run_times": {"this_property": ["HSE06 single point with band energies (24 atoms, 32 k-points, bands at 6 k-points, spin-polarised): 93 s on 16 vCPUs (Intel Xeon).", "r²SCAN+U single point with independent-particle optics (24 atoms, 500 k-points, 139 bands, k·p interpolation between the k-points, spin-polarised): 4.2 min on 16 vCPUs (Intel Xeon).", "r²SCAN+U single point with independent-particle optics (24 atoms, 500 k-points, 1 k-point for the optics, 39 empty bands, spin-polarised): 2.1 min on 16 vCPUs (Intel Xeon).", "Together these used 2.1 vCPU-hours."]}}